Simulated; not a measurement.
{"formula": "Nd2SiO4Se", "space_group": "Pbcm", "property": "lattice thermal conductivity", "of": {"temperature_K": 600}, "method": {"name": "the phonons' Boltzmann equation with three-phonon, four-phonon and isotope scattering, and wave-like tunnelling between branches, on forces from r²SCAN", "program": "Our DFT code, phono3py 4.13 and FourPhonon 1.3, with our own scripts for the force constants", "known_error": "In our test of r²SCAN near 300 K on 44 crystals that are bonded in three dimensions, it lay typically 13% above single crystals' measured values and 50% above polycrystals', and one in ten was off by a factor of 2."}, "notes": ["The crystal is taken as perfectly ordered, and any mixing of its elements on one kind of site, as in a solid solution, would usually lower the conductivity, and greatly if their masses differ widely.", "The conductivity is a mean over directions, for the perfect lattice as it is at 0 K, whether or not that survives to this temperature.", "The force constants were fitted to the forces in 46 randomly displaced supercells, with Born charges found by perturbation theory in our DFT code with r²SCAN.", "The strongest bonds set the cubic forces' share, which says little of a loosely held atom.", "The carriers' medians are weighted by the heat that each mode carries, and that of the free path needn't be the product of the other two. These medians follow whichever modes still carry the heat, so more scattering can raise them.", "Branches are counted from the lowest at each wavevector.", "The phonons' mesh has 147 wavevectors, and a listed mode's share of the heat is that of all its equivalent wavevectors together. The modes nearest Γ also stand for the longer waves that the mesh misses, so their shares, and those of the lowest frequencies, depend on the mesh.", "Tunnelling between branches is in the conductivity, and is left out of the shares of the heat and of the medians.", "The 4f levels of Nd, which scatter phonons and hold heat in a real crystal, are left out.", "An element's sites are numbered in the order in which the structure lists them.", "Wavevectors q are in the reciprocal axes of the conventional cell.", "Our tests of these vibrations against measurement had no crystal with a partly filled 4f shell in the core.", "The remaining notes are on the crystal's structure and ground state.", "Nd is calculated as trivalent, with its 4f electrons held in the core, so their moment and levels are left out. Its PAW file is pslibrary's, regenerated with an added f projector that was set by agreement with VASP.", "The gap in r²SCAN is usually too narrow, but the 4f levels that are left out, above all Pr's and Tb's, can really lie inside a wide gap, and make the real one narrower still."], "structure": {"cell": {"a": 6.204, "b": 7.197, "c": 11.054}, "sites": [["Nd", "4c", 0.1079, 0.25, 0], ["Nd", "4d", 0.3718, 0.5352, 0.25], ["Si", "4c", 0.612, 0.25, 0], ["O", "8e", 0.2309, 0.5753, 0.0324], ["O", "8e", 0.4511, 0.2341, 0.6173], ["Se", "4d", 0.0781, 0.8895, 0.25]], "relaxed_in": "r²SCAN", "starting_structure": "a calculated one from the Materials Project"}, "values": {"conductivity_W_per_m_K": 1.5, "conductivity_by_axis_W_per_m_K": {"a": 1.3, "b": 1.8, "c": 1.3}, "isotopically_pure_conductivity_W_per_m_K": 1.5, "conductivity_in_100_nm_grains_W_per_m_K": 1.3, "conductivity_by_axis_within_one_100_nm_grain_W_per_m_K": {"a": 1.2, "b": 1.6, "c": 1.1}, "frequency_below_which_heat_is_carried_in_100_nm_grains_cm-1": {"50%": 71, "90%": 374}, "percent_of_heat_by_the_lowest_three_branches_in_100_nm_grains": 41, "lattice_thermal_diffusivity_mm2_per_s": 0.59, "isochoric_heat_capacity_MJ_per_m3_K": 2.46, "heat_carriers": {"median_free_path_nm": 5.1, "median_speed_km_per_s": 2.0, "median_lifetime_ps": 2.6, "percent_of_heat_capacity_that_carries_half_the_heat": 1.2}, "frequency_below_which_heat_is_carried_cm-1": {"50%": 58, "90%": 334}, "percent_of_heat_by_frequency_cm-1": {"0 to 50": 44, "50 to 100": 24, "100 to 150": 10, "150 to 200": 7, "200 to 250": 2, "250 to 300": 2, "300 to 350": 2, "350 to 400": 1, "400 to 450": 1, "450 to 500": 3, "over 500": 4}, "percent_of_heat_by_branch": {"1": 18, "2": 20, "3": 12, "4": 3, "5": 2, "6": 2, "7 to 96": 44}, "modes_that_carry_the_most_heat": [{"branch": 3, "at": "q = (0, 1/7, 0)", "equivalent_wavevectors": 2, "frequency_cm-1": 36, "speed_km_per_s": 5.2, "lifetime_ps": 12, "percent_of_heat": 4.4}, {"branch": 3, "at": "q = (1/7, 0, 0)", "equivalent_wavevectors": 2, "frequency_cm-1": 42, "speed_km_per_s": 4.8, "lifetime_ps": 9.9, "percent_of_heat": 4.0}, {"branch": 1, "at": "q = (0, 1/7, 0)", "equivalent_wavevectors": 2, "frequency_cm-1": 19, "speed_km_per_s": 2.8, "lifetime_ps": 32, "percent_of_heat": 3.3}, {"branch": 2, "at": "q = (0, 0, 1/3)", "equivalent_wavevectors": 2, "frequency_cm-1": 30, "speed_km_per_s": 2.7, "lifetime_ps": 17, "percent_of_heat": 3.1}, {"branch": 2, "at": "q = (1/7, 1/7, 0)", "equivalent_wavevectors": 4, "frequency_cm-1": 31, "speed_km_per_s": 2.8, "lifetime_ps": 13, "percent_of_heat": 3.0}, {"branch": 2, "at": "q = (0, 1/7, 0)", "equivalent_wavevectors": 2, "frequency_cm-1": 19, "speed_km_per_s": 2.9, "lifetime_ps": 24, "percent_of_heat": 2.8}, {"branch": 2, "at": "q = (0, 1/7, 1/3)", "equivalent_wavevectors": 4, "frequency_cm-1": 38, "speed_km_per_s": 3.0, "lifetime_ps": 7.1, "percent_of_heat": 2.4}, {"branch": 1, "at": "q = (1/7, 0, 0)", "equivalent_wavevectors": 2, "frequency_cm-1": 21, "speed_km_per_s": 2.7, "lifetime_ps": 16, "percent_of_heat": 2.1}], "heat_capacity_weighted_anharmonic_linewidth_percent_of_frequency": 3.4, "cubic_forces_at_classical_thermal_displacements_percent_of_harmonic": 20, "four_phonon_percent_of_heat_carrying_phonons_scattering": 11, "tunnelling_percent_of_conductivity": 24}, "ground_state": {"method": "r²SCAN", "program": "our DFT code", "energy_above_hull_meV_per_atom": 0, "magnetic_order_without_4f_moments": "none"}, "notes_on_the_results": {"notes": ["The conductivity would be 10% higher without four-phonon scattering, and unchanged in the relaxation-time approximation.", "Our own correction for the longest sound waves, which phono3py's mesh samples poorly, gives 11% of the conductivity.", "The grains' walls are taken to scatter every phonon. The conductivity in grains includes 0.35 W/(m K) of tunnelling, which was calculated again with the walls' scattering added to the modes' widths. The values by axis within one grain include tunnelling.", "Tunnelling isn't calculated again for the mean values without four-phonon scattering and with one isotope of each element, but is held at 0.35 W/(m K).", "By the fitted force constants, the lowest optical mode at Γ is 43 cm⁻¹, with 82% of its kinetic energy on Nd (81% on Nd1); and the lowest mode of the waves that double the cell, at q = (1/2, 0, 0), is 38 cm⁻¹, with 93% of its kinetic energy on Nd (66% on Nd1 and 27% on Nd2). Under 40 cm⁻¹ the fit can be off by tens of cm⁻¹, and can hide a weak instability. A mode can be low because its atoms are heavy, so these shares needn't show which atom is held most loosely.", "A separate calculation of its harmonic spectrum, by frozen waves, found no imaginary mode at its own wavevectors."]}, "run_times": {"this_property": ["Drawing of randomly displaced supercells: 2 s on 4 vCPUs (AMD EPYC).", "Our DFT code, r²SCAN single point, 50 runs: from 11 s (96 atoms, 2 k-points) to 75 s (160 atoms, 6 k-points) on 16 vCPUs (AMD EPYC), summing to 22 min.", "Our DFT code, r²SCAN DFPT permittivity and Born charges with their ground state (32 atoms, 24 k-points, 192-point k-mesh for the field's response in a reduced basis): 5.6 min on 16 vCPUs (AMD EPYC).", "phono3py and FourPhonon, phonon Boltzmann transport with three-phonon scattering and randomly sampled four-phonon processes, after a fit of force constants to given forces (32 atoms, 147 three-phonon q-points): 8.3 min on 16 vCPUs (AMD EPYC).", "Together these used 9.6 vCPU-hours."]}}